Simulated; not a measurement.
{"formula": "Hg2PCl", "space_group": "Pmma", "property": "electric field gradients and quadrupole couplings", "method": {"name": "r²SCAN+rVV10", "program": "dft", "known_error": "These runs use's own PAW data, which differ from the ground state's."}, "notes": ["The gradients are for atoms at rest. Vzz is the tensor's principal value of largest size. A coupling is the size of eQVzz/h, for the isotope's tabulated quadrupole moment Q (Stone, IAEA, INDC(NDS)-0833, 2021). A site's number counts its element's sites in the structure's order.", "Spin–orbit coupling is left out, which can move the gradients at and beside Hg. In our tests it moved some heavy elements' by next to nothing, and Bi's in Bi₂Se₃ by over half.", "The remaining notes are on the crystal's structure and ground state.", "The gap in r²SCAN+rVV10 is typically 20 to 30% too narrow, by our tests."], "caution": "Some of these results are doubtful; see the notes after them.", "structure": {"cell": {"a": 7.014, "b": 4.551, "c": 6.667}, "sites": [["Hg", "2a", 0, 0, 0], ["Hg", "2f", 0.25, 0.5, 0.3768], ["P", "2e", 0.25, 0, 0.2479], ["Cl", "2f", 0.25, 0.5, 0.7747]], "relaxed_in": "r²SCAN+rVV10", "starting_structure": "a calculated one from the Alexandria database"}, "values": {"sites": {"Hg1": {"Vzz_1e21_V_per_m2": -78.3, "asymmetry": 0.07, "Vzz_axis": "towards a neighbouring P", "isotope": "201Hg", "quadrupole_coupling_size_MHz": 733, "highest_NQR_line_MHz": 367}, "Hg2": {"Vzz_1e21_V_per_m2": -59.5, "asymmetry": 0.87, "Vzz_axis": "along b", "isotope": "201Hg", "quadrupole_coupling_size_MHz": 557, "highest_NQR_line_MHz": 311}, "P": {"Vzz_1e21_V_per_m2": 2.02, "asymmetry": 0.28}, "Cl": {"Vzz_1e21_V_per_m2": 7.71, "asymmetry": 0.37, "isotope": "35Cl", "quadrupole_coupling_size_MHz": 15.2, "highest_NQR_line_MHz": 7.78}}}, "ground_state": {"method": "r²SCAN+rVV10", "program": "dft", "energy_above_hull_meV_per_atom": 38, "magnetic_order": "none"}, "notes_on_the_results": {"notes": ["We haven't compared a gradient at Hg1 and Hg2 with measurement, so the known error doesn't cover it.", "Where the asymmetry is near 1, Vzz's sign and axis say little.", "The remaining notes are on the crystal's structure and ground state.", "The crystal's relaxation began in space group P2_1/c with 16 atoms in the primitive cell, and ended within 0.03 Å of the higher symmetry of space group Pmma."]}, "run_times": {"this_property": ["r²SCAN+rVV10 single point with electric field gradients (8 atoms, 200 k-points): 37 s on 4 vCPUs (Intel Xeon)."]}}